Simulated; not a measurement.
{"formula": "NaBO2", "space_group": "R-3c", "property": "an error bar on a formation energy", "method": {"name": "BEEF-vdW's ensemble, starting from the crystal as relaxed in r²SCAN", "program": "VASP 6.6.1", "settings": {"compare": "elements"}, "run_in": "BEEF-vdW", "as_run": ["Energies in BEEF-vdW, by VASP. Each spread is one standard deviation over its ensemble of functionals, with the structures and densities held.", "The crystal was relaxed again in BEEF-vdW, and its volume grew by 6.5%."], "by_quantity": ["formation energy: BEEF-vdW, with its ensemble's spread"], "in_general": "The crystal, its elements and competing phases are relaxed in BEEF-vdW, which has an ensemble of variants (Wellendorff et al., 2012). All variants are GGAs with the same dispersion, so their spread misses shared errors. Of our 124 nonmagnetic compounds, 65% had a measured enthalpy within one spread. BEEF-vdW's formation enthalpies averaged 0.18 eV per atom too shallow for insulators, 0.12 for carbides, nitrides and borides, and about right for intermetallics. VASP gives the energies, their parts, forces and stresses, and ASE makes the ensemble's members from the parts. Our own scripts step the structures to their minima, take differences between phases, and work out the members' spread and shares."}, "notes": ["Energies in BEEF-vdW, by VASP. Each spread is one standard deviation over its ensemble of functionals, with the structures and densities held.", "It wasn't set against any competing phase."], "structure": {"cell": {"a": 11.861, "c": 6.346}, "sites": [["Na", "18e", 0.4376, 0, 0.25], ["B", "18e", 0.1213, 0, 0.25], ["O", "18e", 0.2315, 0, 0.25], ["O", "18e", 0.8834, 0, 0.25]], "relaxed_in": "r²SCAN", "starting_structure": "a calculated one from the Materials Project"}, "values": {"formation_energy_in_BEEF-vdW_in_eV_per_atom": -2.288, "spread_of_the_formation_energy_over_BEEF-vdW's_ensemble_in_eV_per_atom": 0.218}, "notes_on_the_results": {"notes": ["The crystal was relaxed again in BEEF-vdW, and its volume grew by 6.5%.", "Formation energy: −2.288 eV per atom, with a spread of 0.218, from bcc Na (space group Im-3m), α-rhombohedral B (space group R-3m) and O₂ molecules."], "on_the_method": {"uncertainty_of_the_calculation": {"formation energy": "0.22 eV per atom"}}}, "run_times": {"this_calculation": ["VASP, BEEF-vdW single point, 2 runs (24 atoms): 32 s (3×3×3 k-mesh, light settings) and 77 s (80 k-points) on 32 vCPUs (AMD EPYC).", "The learned potential PET-OMat, finite-difference Hessian to precondition DFT's relaxation (24 atoms): 16 s on 4 vCPUs (Intel Xeon).", "VASP, BEEF-vdW relaxation (24 atoms, 3×3×3 k-mesh, 4 steps): 1.7 min on 32 vCPUs (AMD EPYC).", "VASP, BEEF-vdW single point with its error ensemble (24 atoms, 80 k-points): 65 s on 32 vCPUs (AMD EPYC).", "VASP, BEEF-vdW single point with its error ensemble, 3 runs: from 9 s (1 atom, 15×15×15 k-mesh) to 4.4 min (2 atoms, 1 k-point, spin-polarised) on 16 vCPUs, summing to 5.2 min.", "Together these used 3.8 vCPU-hours."]}}